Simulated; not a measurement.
{"formula": "Ge2TeSe", "space_group": "Pm", "property": "shifts of the vibrations at Γ with pressure", "method": {"name": "harmonic modes at Γ, from force constants by displacements in r²SCAN+rVV10, in cells with 2% less and more volume, with the shape and atoms relaxed", "program": "The DFT code, with our own scripts for the modes and their slopes", "known_error": "In our only test on a metal, Sb, the slope was nearly twice the measured one, while in 14 insulators without moments, half of 62 measured slopes, all under 10 cm⁻¹ per GPa, were met within 0.4."}, "notes": ["A Grüneisen parameter is −d ln ν/d ln V, and a slope is that times the frequency over the bulk modulus, both at zero pressure and 0 K.", "In our tests, two codes' Grüneisen parameters differed by up to 0.15 for lines above 170 cm⁻¹, and mostly by up to 0.4 for those from 90 to 150, and none under 90 was compared. For a line near 90 cm⁻¹ that pressure softens fast, they were −5.9 and −4.4.", "The cell's angles change too, so the axes' changes needn't add up to the volume's.", "The k-points can move a metal's low modes far: in our tests a denser mesh raised one by half in one metal, and made a large imaginary one real in another.", "The values leave out spin–orbit coupling."], "caution": "Some of these results are doubtful; see the notes after them.", "structure": {"cell": {"a": 4.276, "b": 4.045, "c": 5.91, "beta": 94.32}, "sites": [["Ge", "1a", 0, 0, 0], ["Ge", "1b", 0.4645, 0.5, 0.4688], ["Te", "1a", 0.9223, 0, 0.5162], ["Se", "1b", 0.3965, 0.5, 0.03]], "relaxed_in": "r²SCAN+rVV10", "starting_structure": "an ordered model of a disordered alloy, made by putting other elements into a structure from the Materials Project or the Crystallography Open Database and relaxing it with the learned potential PET-OMat"}, "values": {"highest_mode_slope_cm-1_per_GPa": -5.2, "highest_mode_gruneisen_parameter": -1.01, "least_gruneisen_parameter_of_modes_from_50_cm-1": -1.9, "modes": [{"frequency_cm-1": 61, "symmetry": "A″", "allowed_in": "Raman and infrared", "gruneisen_parameter": -0.2, "slope_cm-1_per_GPa": -0.3, "kinetic_energy_and_motion": "Ge 57%, Te 27%, Se 16%"}, {"frequency_cm-1": 62, "symmetry": "A′", "allowed_in": "Raman and infrared", "gruneisen_parameter": 1.6, "slope_cm-1_per_GPa": 2.8, "kinetic_energy_and_motion": "Ge 40%, Te 30%, Se 30%"}, {"frequency_cm-1": 85, "symmetry": "A′", "allowed_in": "Raman and infrared", "gruneisen_parameter": 1.1, "slope_cm-1_per_GPa": 2.8, "kinetic_energy_and_motion": "Te 61%, Ge 28%"}, {"frequency_cm-1": 93, "symmetry": "A′", "allowed_in": "Raman and infrared", "gruneisen_parameter": -0.1, "slope_cm-1_per_GPa": -0.1, "kinetic_energy_and_motion": "Ge 74%, Se 16%"}, {"frequency_cm-1": 105, "symmetry": "A″", "allowed_in": "Raman and infrared", "gruneisen_parameter": 0.2, "slope_cm-1_per_GPa": 0.6, "kinetic_energy_and_motion": "Ge 52%, Te 32%, Se 16%"}, {"frequency_cm-1": 111, "symmetry": "A″", "allowed_in": "Raman and infrared", "gruneisen_parameter": -1.9, "slope_cm-1_per_GPa": -5.9, "kinetic_energy_and_motion": "Ge 50%, Se 45%; stretches Ge–Se"}, {"frequency_cm-1": 121, "symmetry": "A′", "allowed_in": "Raman and infrared", "gruneisen_parameter": -0.8, "slope_cm-1_per_GPa": -2.9, "kinetic_energy_and_motion": "Ge 77%, Te 21%"}, {"frequency_cm-1": 162, "symmetry": "A′", "allowed_in": "Raman and infrared", "gruneisen_parameter": -1.1, "slope_cm-1_per_GPa": -5.2, "kinetic_energy_and_motion": "Se 51%, Ge 46%; stretches Ge–Se"}, {"frequency_cm-1": 178, "symmetry": "A′", "allowed_in": "Raman and infrared", "gruneisen_parameter": -1.01, "slope_cm-1_per_GPa": -5.2, "kinetic_energy_and_motion": "Ge 53%, Se 45%; stretches Ge–Se"}], "bulk_modulus_GPa": 35, "percent_change_of_axes_for_1_percent_of_volume": {"a": 0.55, "b": 0.13, "c": 0.36}}, "measured": ["Measured on Ge2TeSe (alloy, R3m): bulk modulus 43 GPa (synchrotron powder XRD in a diamond anvil cell)."], "ground_state": {"method": "r²SCAN+rVV10", "program": "dft", "energy_above_hull_meV_per_atom": 58, "magnetic_order": "none"}, "notes_on_the_results": {"notes": ["If it's really a metal, free electrons largely hide the infrared lines.", "A separate calculation of its harmonic spectrum, by frozen waves, found no imaginary mode at its own wavevectors.", "The remaining notes are on the crystal's structure and ground state.", "The ground state's bands, in r²SCAN+rVV10, touch or overlap only slightly, and that functional can close a real gap."]}, "run_times": {"this_property": ["r²SCAN+rVV10 relaxation in a fixed cell, 7 runs (4 atoms, 350 k-points): from 7 s (1 step) to 16 s (3 steps) on 16 vCPUs (AMD EPYC), summing to 90 s.", "r²SCAN+rVV10 finite-difference Γ-point phonons with their ground state, 3 runs (4 atoms, 1,936 k-points): 5.7 to 7.0 min each on 16 vCPUs (AMD EPYC), summing to 18 min.", "Together these used 5.3 vCPU-hours."]}}